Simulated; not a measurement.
{"formula": "Tl4CaCd3F12", "space_group": "Im-3m", "property": "orbital make-up of the electronic states", "method": {"name": "r²SCAN, with Löwdin's projections of the states", "program": "our DFT code", "known_error": "In our tests on 61 crystals, our DFT code and VASP agreed within 0.05 eV on a centre and 1 point on a share nine times in ten, but another choice of orbitals often changes a share by 10 to 60% of itself, and typically moves a centre by 0.1 eV, or by 0.3 for an early metal's d and 0.7 for a metal's p."}, "notes": ["Our DFT code projects the states on free atoms' orbitals, made orthogonal by Löwdin's method, and our own script averages over energy, so counts and shares are approximate.", "A shell's centre is the mean energy of the middle 80% of its filled states, over all its element's atoms, and its marks are the means around their 10% and 90% points. Its count includes its share of the bonds, so a formally empty shell has one too.", "What a shell has below the lowest energy that is counted, as in the 2s bands of N, O and F, is left out, so its count can be short.", "In our tests against measurement (in arXiv:1505.05245 and arXiv:2007.11150), r²SCAN put the d states of Zn and Cd 1.6 to 3.2 eV too high.", "Energies are from the valence-band top, and states are counted down to −12 eV, or −17 for Tl 6s and Cd 4d. A shell may have gaps between its marks, so its centre is a mean and needn't be a level. Weight in a distant band can pull a mark far out, and the centre too.", "The shares of the highest filled and the lowest empty state are means over any states that are degenerate with them. Those within 0.3 eV can differ, since a flatter band nearby can outweigh that state.", "The rest of the states lies in shells that aren't named, such as most elements' outer s, or in no orbital, as between the atoms. Most metals' empty p shells aren't projected on, so their neighbours' counts and shares take in part of that weight.", "The empty d shell of Ca is projected on for the shares, and not for the counts.", "The d shell of Ca is wide enough to take in part of the neighbours' states, so its weight in the filled states can be too high.", "These states are calculated without spin–orbit coupling, which would split Tl 6p.", "The remaining notes are on the crystal's structure and ground state.", "Without spin–orbit coupling, the gap in r²SCAN of a halide of Tl or Pb is typically about 10% too narrow.", "With spin–orbit coupling a gap in r²SCAN is usually too narrow, so it needn't be nearer the real one than the gap without."], "values": {"filled_shells": {"Tl 6s": {"electrons_per_atom": 1.9, "centre_eV": -2.19, "lower_mark_eV": -3.8, "upper_mark_eV": -0.5}, "Tl 6p": {"electrons_per_atom": 0.4, "centre_eV": -2.46, "lower_mark_eV": -4.2, "upper_mark_eV": -1.6}, "Cd 4d": {"electrons_per_atom": 9.9, "centre_eV": -5.13, "lower_mark_eV": -5.9, "upper_mark_eV": -2.2}, "F 2p": {"electrons_per_atom": 5.7, "centre_eV": -2.11, "lower_mark_eV": -4.2, "upper_mark_eV": -1.0}}, "shares_within_0.3_eV_of_the_valence_band_top_percent": {"F 2p": 72, "Cd 4d": 27, "the rest": 1}, "shares_within_0.3_eV_of_the_conduction_band_bottom_percent": {"Tl 6p": 67, "F 2p": 9, "Ca 3d": 3, "Tl 6s": 1, "the rest": 20}, "shares_of_the_highest_filled_state_percent": {"F 2p": 72, "Cd 4d": 27}, "shares_of_the_lowest_empty_state_percent": {"Tl 6p": 67, "F 2p": 9, "Ca 3d": 3, "Cd 4d": 1, "the rest": 20}}, "structure": {"cell": {"a": 8.834}, "sites": [["Tl", "8c", 0.25, 0.25, 0.25], ["Ca", "2a", 0, 0, 0], ["Cd", "6b", 0, 0.5, 0.5], ["F", "12d", 0.25, 0, 0.5], ["F", "12e", 0.2506, 0, 0]], "relaxed_in": "r²SCAN", "starting_structure": "a calculated one from the Alexandria database"}, "ground_state": {"method": "r²SCAN", "program": "our DFT code", "energy_above_hull_meV_per_atom": 17, "magnetic_order": "none"}, "run_times": {"this_property": ["Our DFT code, r²SCAN single point with density of states, 2 runs (20 atoms, 4×4×4 k-mesh, 9×9×9 k-mesh for the density of states): 10 to 16 s each on 16 vCPUs (Intel Xeon).", "Of these, the runs added for the analysis of the shells (methods run: r²SCAN) used 2.7 vCPU-minutes.", "Of these, the runs added for the analysis of the band edges (methods run: r²SCAN) used 4.3 vCPU-minutes.", "A calculation may also rest on runs that weren't added for it."]}}